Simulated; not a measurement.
{"formula": "MgAg6In2", "space_group": "P4_2/mnm", "property": "plasma frequency and Fermi velocity", "method": {"name": "r²SCAN", "program": "The DFT code and BoltzTraP2 26.3.1", "known_error": "In our tests on 28 metals, its plasma frequencies missed the measured ones by 13% in the median and were mostly too high, most of all in the magnets Fe and FeSn, at 1.7 and 2.6 times the measured."}, "notes": ["BoltzTraP2 interpolated the bands from 2838 irreducible k-points. The sums over the Fermi surface are at 300 K, without spin–orbit coupling. The plasma frequency is Drude's, unscreened. All electrons are taken to have one mean free path λ, which isn't calculated. Correlations that make electrons heavier are left out."], "values": {"plasma_frequency_eV": 7.05, "rms_fermi_velocity_1e5_m_per_s": 11.4, "resistivity_times_mean_free_path_1e-16_ohm_m2": 11.7, "lowest_plasma_frequency_eV": 6.95, "highest_plasma_frequency_eV": 7.1, "resistivity_times_mean_free_path_along_best_axis_1e-16_ohm_m2": 11.6, "resistivity_times_mean_free_path_along_worst_axis_1e-16_ohm_m2": 12.1}, "structure": {"cell": {"a": 8.741, "c": 4.343}, "sites": [["Mg", "2a", 0, 0, 0], ["Ag", "4f", 0.3433, 0.3433, 0], ["Ag", "8i", 0.0088, 0.3338, 0], ["In", "4g", 0.3201, 0.6799, 0]], "relaxed_in": "r²SCAN", "starting_structure": "a calculated one from the Alexandria database"}, "ground_state": {"method": "r²SCAN", "program": "dft", "energy_above_hull_meV_per_atom": 15, "magnetic_order": "none"}, "notes_on_the_results": {"notes": ["The plasma frequency is 7.10 eV in the ab plane and 6.95 along c, with a root mean square of 7.05. On their own k-mesh, these sums have 0.27 states per eV and atom at the Fermi level.", "The resistivity times λ is 11.6 × 10⁻¹⁶ Ω m² in the ab plane and 12.1 along c, with a harmonic mean of 11.7."]}, "run_times": {"this_property": ["r²SCAN single point with band energies, 6 runs (18 atoms, 160 k-points): from 38 s (bands at 80 k-points) to 8.4 min (bands at 320 k-points) on 4 vCPUs, summing to 17 min.", "r²SCAN single point with band energies, 7 runs (18 atoms, 160 k-points): from 19 s (bands at 180 k-points) to 2.2 min (bands at 440 k-points) on 16 vCPUs, summing to 6.6 min.", "r²SCAN single point with band energies, 3 runs (18 atoms, 160 k-points): from 4 s (bands at 568 k-points) to 4 s (bands at 540 k-points) on one H100 GPU, summing to 13 s.", "BoltzTraP2, band interpolation and Boltzmann transport, 6 runs (18 atoms): from 15 s (9 bands, 440 irreducible k-points) to 1.7 min (9 bands, 2,838 irreducible k-points) on 4 vCPUs (AMD EPYC), summing to 3.3 min.", "Together these used 3.1 vCPU-hours and 13 s of an H100."]}}